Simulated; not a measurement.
{"formula": "Sr4OCl6", "space_group": "P6_3mc", "property": "electric field gradients and quadrupole couplings", "method": {"name": "r²SCAN+rVV10", "program": "dft", "known_error": "In our tests on 74 crystals, 83 quadrupole couplings of various elements lay typically 10% from the measured ones, and within 25% four times in five, though small ones can be far off."}, "notes": ["The gradients are for atoms at rest. Vzz is the tensor's principal value of largest size. A coupling is the size of eQVzz/h, for the isotope's tabulated quadrupole moment Q (Stone, IAEA, INDC(NDS)-0833, 2021). A site's number counts its element's sites in the structure's order.", "The remaining notes are on the crystal's structure and ground state.", "The gap of a halide in r²SCAN+rVV10 is typically 25 to 35% too narrow, by our tests."], "values": {"sites": {"Sr1": {"Vzz_1e21_V_per_m2": -11.6, "asymmetry": 0.0, "isotope": "87Sr", "quadrupole_coupling_size_MHz": 85.7, "highest_NQR_line_MHz": 14.3}, "Sr2": {"Vzz_1e21_V_per_m2": -9.42, "asymmetry": 0.03, "isotope": "87Sr", "quadrupole_coupling_size_MHz": 69.5, "highest_NQR_line_MHz": 11.6}, "O": {"Vzz_1e21_V_per_m2": 0.53, "asymmetry": 0.0, "isotope": "17O", "quadrupole_coupling_size_MHz": 0.33, "highest_NQR_line_MHz": 0.099}, "Cl1": {"Vzz_1e21_V_per_m2": -0.94, "asymmetry": 0.75, "Vzz_axis": "at 71° to its shortest bond (to Sr)", "isotope": "35Cl", "quadrupole_coupling_size_MHz": 1.86, "highest_NQR_line_MHz": 1.02}, "Cl2": {"Vzz_1e21_V_per_m2": 1.6, "asymmetry": 0.12, "Vzz_axis": "at 79° to its shortest bond (to Sr)", "isotope": "35Cl", "quadrupole_coupling_size_MHz": 3.15, "highest_NQR_line_MHz": 1.58}}}, "structure": {"cell": {"a": 9.436, "c": 7.162}, "sites": [["Sr", "2b", "1/3", "2/3", 0], ["Sr", "6c", 0.1964, 0.8036, 0.4313], ["O", "2b", "1/3", "2/3", 0.3271], ["Cl", "6c", 0.1401, 0.8599, 0.0387], ["Cl", "6c", 0.4672, 0.5328, 0.7196]], "relaxed_in": "r²SCAN+rVV10", "starting_structure": "a measured one from the Crystallography Open Database"}, "ground_state": {"method": "r²SCAN+rVV10", "program": "dft", "energy_above_hull_meV_per_atom": 0, "magnetic_order": "none"}, "notes_on_the_results": {"notes": ["By Löwdin's projections, Cl1's p orbital along the axis of Vzz holds 1.85 electrons, and the two across it 1.82 each on average; Cl2's p orbital along the axis of Vzz holds 1.81 electrons, and the two across it 1.83 each on average. These counts move charge from anions to cations, so they compare only between sites with like neighbours, and to about 0.03 electron. In our tests an imbalance of under 0.2 electron followed the gradient poorly."]}, "run_times": {"this_property": ["r²SCAN+rVV10 single point with electric field gradients (22 atoms, 96 k-points): 14 s on 16 vCPUs (AMD EPYC).", "r²SCAN+rVV10 single point (22 atoms, 96 k-points): 18 s on 16 vCPUs (AMD EPYC).", "Together these used 8.5 vCPU-minutes."]}}